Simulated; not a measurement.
{"formula": "PbCrO4", "space_group": "P2_1/c", "property": "a U for most anions' p and metals' d shells, and the gap", "method": {"name": "ACBN0, starting from the crystal as relaxed in r²SCAN", "program": "Octopus 16.4; Quantum ESPRESSO 7.5", "run_in": "PBEsol+U by ACBN0", "as_run": ["Octopus calculated a U, less its J, for each shell below, from its own orbitals and occupations by ACBN0, self-consistently in PBEsol, without spin or spin–orbit coupling and with no atom moved."], "by_quantity": ["band gap: PBEsol with ACBN0's U's"], "in_general": "ACBN0 gives most anions' p shells and most metals' filled or filling d shells a U, from their Hartree–Fock energy, self-consistently in PBEsol without spin–orbit coupling. Its orbitals aren't orthogonalised, which can change gaps by 1 eV. A magnet starts from its ground state's order, and its orbitals' states aren't searched. On 67 crystals, four magnetic, our tests missed measured gaps by 0.5 eV on average, and by up to 2.4. Octopus calculates the U's and the bands, and Quantum ESPRESSO checks the gap with the same U's. Our own scripts read the gaps from them."}, "notes": ["Octopus calculated a U, less its J, for each shell below, from its own orbitals and occupations by ACBN0, self-consistently in PBEsol, without spin or spin–orbit coupling and with no atom moved.", "The band edges were sought on the k-mesh, and at the ground state's own edges and nearest valleys."], "values": {"band_gap_by_ACBN0_in_eV": 1.54, "mean_U_of_the_most_electronegative_anion's_p_shell_by_ACBN0_in_eV": 7.4}, "structure": {"cell": {"a": 6.805, "b": 7.437, "c": 8.741, "beta": 127.18}, "sites": [["Pb", "4e", 0.1803, 0.1406, 0.2825], ["Cr", "4e", 0.3206, 0.6649, 0.2013], ["O", "4e", 0.1437, 0.6556, 0.6267], ["O", "4e", 0.1936, 0.509, 0.2486], ["O", "4e", 0.3472, 0.5995, 0.0333], ["O", "4e", 0.3983, 0.2113, 0.1125]], "relaxed_in": "r²SCAN", "starting_structure": "a measured one from the Crystallography Open Database"}, "notes_on_the_results": {"notes": ["Hubbard U: Cr 3d 1.00, Pb 5d 14.48, O1 2p 7.38, O2 2p 7.31, O3 2p 7.37 and O4 2p 7.35 eV. No other shell gets one. A state counts towards a U by its share on that shell, so the U is smaller, often by half, where the shell's band mixes with another.", "Band gap: those U's give 1.54 eV (Quantum ESPRESSO, which checks it, gives 1.57 eV). It is indirect, and the least direct one is 1.60 eV. In plain PBEsol, on the same structure, the gap is 1.85 eV."]}, "run_times": {"this_calculation": ["Octopus, PBEsol ACBN0 self-consistent DFT+U ground state with a second run without U (24 atoms, 2×2×2 k-mesh, 40×42×44 real-space grid): 71 min on 16 vCPUs (Intel Xeon)."]}}